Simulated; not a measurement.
{"formula": "Sc2Si2O7", "space_group": "C2/m", "property": "band gap under pressure", "method": {"name": "r²SCAN, from cells of slightly less and more volume with the shape and atoms relaxed, at 0 K", "program": "dft", "known_error": "In our tests of r²SCAN on nine mostly stiff crystals without moments, the gap's dE/d ln V was on average 1.0 eV from the measured one and its dE/dP 7 meV per GPa, though a soft crystal's error per GPa can be many times that."}, "notes": ["The remaining notes are on the crystal's structure and ground state.", "The gap in r²SCAN is typically 20 to 30% too narrow, by our tests."], "structure": {"cell": {"a": 6.514, "b": 8.499, "c": 4.688, "beta": 102.8}, "sites": [["Sc", "4g", 0, 0.3097, 0], ["Si", "4i", 0.224, 0, 0.408], ["O", "2c", 0, 0, 0.5], ["O", "4i", 0.3939, 0, 0.7205], ["O", "8j", 0.236, 0.1576, 0.2132]], "relaxed_in": "r²SCAN", "starting_structure": "a measured one from the Crystallography Open Database"}, "values": {"gap_slope_with_pressure_meV_per_GPa": 28.2, "gap_slope_with_log_volume_eV": -4.81, "least_direct_gap_slope_with_log_volume_eV": -5.6, "hydrostatic_bulk_modulus_GPa": 171}, "ground_state": {"method": "r²SCAN", "program": "dft", "energy_above_hull_meV_per_atom": 0, "band_gap_eV": 4.95, "magnetic_order": "none"}, "notes_on_the_results": {"notes": ["With 2% less and more volume (steps of 0.02 in ln V), and the shape and atoms relaxed, the pressure changes by +3.52 and −3.30 GPa, which is a bulk modulus of 171 GPa. Each 1% of volume changes a by 0.27%, b by 0.45% and c by 0.32%, and the angles too.", "The r²SCAN gap changes by +95 meV when squeezed and by −97 meV when stretched, so dE/d ln V is −4.81 eV and dE/dP is 28.2 meV per GPa.", "The least direct gap changes by +112 meV when squeezed and by −112 meV when stretched, so its dE/d ln V is −5.60 eV and its dE/dP is 32.8 meV per GPa."]}, "run_times": {"this_property": ["r²SCAN relaxation in a fixed cell, 7 runs (11 atoms, 324 k-points): from 6 s (1 step) to 34 s (7 steps) on 16 vCPUs, summing to 1.8 min.", "r²SCAN single point with band energies, 3 runs (11 atoms, 80 k-points): from 5 s (bands at 72 k-points) to 14 s (bands at 67 k-points) on 4 vCPUs, summing to 29 s.", "Together these used 31 vCPU-minutes."]}}